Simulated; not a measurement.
{"formula": "Cu2MnSnSe3S", "space_group": "Cm", "property": "band gap", "method": {"name": "HSE06, without phonons or spin–orbit coupling, but for the values that name the coupling", "program": "dft", "known_error": "In our tests on 44 magnetic insulators of 3d metals, HSE06 missed the measured gap, mostly an edge of absorption, by 0.7 eV on average, and was usually too wide."}, "notes": ["Whether the gap is direct is judged in the zone of the magnetic cell, which is twice as large as the crystal's primitive cell and folds its bands.", "HSE06 can hold up moments and open a false gap in a compound that is really a metal, as many with one d electron or a mixed valence are.", "That is with the moments along c, and is only an estimate, since a magnet's band edges may be other states in the two methods.", "The remaining notes are on the crystal's structure and ground state.", "r²SCAN can choose the wrong magnetic order, or give one to a crystal that really has none."], "caution": "The crystal's structure or ground state is in some doubt; see the notes after the results.", "values": {"band_gap_eV": 0.97, "gap_type": "direct", "least_direct_gap_eV": 0.97, "band_gap_with_spin_orbit_eV": 0.95}, "structure": {"cell": {"a": 8.043, "b": 8.057, "c": 6.906, "beta": 125.44}, "sites": [["Cu", "4b", 0, 0.2359, 0], ["Mn", "2a", 0.4776, 0, 0.4737], ["Sn", "2a", 0.9967, 0, 0.4867], ["Se", "2a", 0.604, 0, 0.211], ["Se", "4b", 0.1295, 0.2557, 0.7594], ["S", "2a", 0.1092, 0, 0.2205]], "relaxed_in": "r²SCAN", "starting_structure": "a calculated one from the Open Quantum Materials Database"}, "ground_state": {"method": "r²SCAN", "program": "dft", "energy_above_hull_meV_per_atom": 30, "band_gap_eV": 0.26, "band_gap_with_spin_orbit_eV": 0.25, "magnetic_order": "antiferromagnetic"}, "notes_on_the_results": {"notes": ["The gap with spin–orbit coupling is HSE06's, less the 0.02 eV that the coupling takes from the gap in r²SCAN on this structure.", "The coupling changes the ground state's gap, and its direct gaps on average, by so little that the bands are taken not to be inverted by it.", "The remaining notes are on the crystal's structure and ground state.", "Calculated moments can open a gap as narrow as this crystal's in one that is really a metal, as r²SCAN's do in TaSe₂, though a real gap may also be wider."]}, "run_times": {"this_property": ["HSE06 single point with band energies, 2 runs (16 atoms, 24 k-points, spin-polarised): 2.6 min (bands at 4 k-points) and 2.7 min (bands at 7 k-points) on 16 vCPUs (AMD EPYC).", "PBEsol+U single point, 2 runs (16 atoms, 12 k-points, spin-polarised): 15 to 22 s each on 4 vCPUs (AMD EPYC).", "PBEsol+U search for the lowest filling of the orbitals (16 atoms, 12 k-points, spin-polarised, light settings): 31 s on 4 vCPUs (AMD EPYC).", "HSE06 single point with band energies (16 atoms, 24 k-points, bands at 4 k-points, spin-polarised): 11 min on 16 vCPUs (AMD EPYC).", "Together these used 4.3 vCPU-hours."]}}